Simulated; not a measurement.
{"formula": "Cd4ZnSe5", "space_group": "R3m", "property": "Pockels effect", "method": {"name": "r²SCAN perturbation theory for χ⁽²⁾, the Raman tensors and the Born charges, and r²SCAN+rVV10 finite displacements for the vibrations at Γ, in a clamped cell at 0 K and at low optical frequency", "program": "The DFT code, with our own scripts for combining those by Veithen, Gonze and Ghosez's formula", "known_error": "In our tests on three crystals whose gaps in r²SCAN are under 1.5 eV, CdSe's r was 0.9 times the measured one, GaAs's 1.4 times, and CuCl's had the wrong sign."}, "notes": ["r is in Voigt's notation, with x along a and z along c. Symmetry gives the entries that aren't listed, and all change sign in the inverted crystal.", "Each largest value is over all polarisations of the light and directions of the field. The field's sense, which isn't given, is the one that makes r positive, and its parts' signs follow that.", "A field E changes the refractive index n by −n³rE/2."], "caution": "The crystal's structure or ground state is in some doubt; see the notes after the results.", "structure": {"cell": {"a": 4.24, "c": 52.336}, "sites": [["Cd", "3a", 0, 0, 0], ["Cd", "3a", 0, 0, 0.1965], ["Cd", "3a", 0, 0, 0.4018], ["Cd", "3a", 0, 0, 0.5983], ["Zn", "3a", 0, 0, 0.7986], ["Se", "3a", 0, 0, 0.0503], ["Se", "3a", 0, 0, 0.2468], ["Se", "3a", 0, 0, 0.4523], ["Se", "3a", 0, 0, 0.6485], ["Se", "3a", 0, 0, 0.8452]], "relaxed_in": "r²SCAN+rVV10", "starting_structure": "a calculated one from the Alexandria database"}, "values": {"largest_r_pm_per_V": 4.62, "largest_n3r_pm_per_V": 78.0, "largest_n3r_over_the_permittivity_along_the_field_pm_per_V": 8.01, "of_the_largest_r": {"light_polarised": "along c", "field": "along c", "electrons_part_pm_per_V": 4.0, "ions_part_pm_per_V": 0.62, "clamped_permittivity_along_the_field": 9.74, "vibrations_that_give_most": [{"frequency_cm-1": 178, "part_pm_per_V": 0.47, "kinetic_energy": "60% on Se and 35% on Cd"}, {"frequency_cm-1": 131, "part_pm_per_V": 0.09, "kinetic_energy": "42% on Cd, 31% on Se and 27% on Zn"}]}, "r_pm_per_V": {"r33": -4.62, "r22": 2.86, "r51": 1.87, "r13": 1.69}, "electrons_parts_pm_per_V": {"r33": -4.0, "r22": 2.27, "r51": 1.44, "r13": 1.45}, "ions_parts_pm_per_V": {"r33": -0.62, "r22": 0.58, "r51": 0.42, "r13": 0.24}, "refractive_indices_for_light_polarised": {"across c": 2.557, "along c": 2.565}}, "ground_state": {"method": "r²SCAN+rVV10", "program": "dft", "energy_above_hull_meV_per_atom": 18, "magnetic_order": "none"}, "notes_on_the_results": {"notes": ["The electrons' response keeps r²SCAN's own gap, which is about 1.1 eV on its k-mesh, though a mesh can miss the band edges. The cell is clamped, as above its acoustic resonances, so the part that a piezoelectric strain adds is left out.", "The product n³r is largest for about the same light and field as r.", "The ratio of n³r to the clamped permittivity along the field is largest for about the same light and field as r.", "The remaining notes are on the crystal's structure and ground state.", "At its size, the gap in r²SCAN+rVV10 is typically 20 to 40% too narrow, by our tests, and can be under half the real one."]}, "run_times": {"this_property": ["r²SCAN DFPT Raman tensors and χ⁽²⁾ with their ground state (10 atoms, 49 k-points, 784-point k-mesh for the density and further k-points of its own for the field's response): 38 min on 16 vCPUs (Intel Xeon).", "r²SCAN+rVV10 finite-difference Γ-point phonons with their ground state (10 atoms, 100 k-points): 1.8 min on 16 vCPUs (AMD EPYC).", "r²SCAN DFPT permittivity and Born charges with their ground state (10 atoms, 100 k-points, 675-point k-mesh for the density and further k-points of its own for the field's response): 94 s on 16 vCPUs (AMD EPYC).", "Together these used 11 vCPU-hours."]}}